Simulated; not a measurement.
{"formula": "Ba2SbAs", "space_group": "Cm", "property": "optical response and colour of a metal", "method": {"name": "r²SCAN+rVV10", "program": "dft", "known_error": "In our tests on 21 metals, its reflectance near 633 nm missed the measured one by 4 percentage points in the median, but by 19 to 28 in copper, TiN and AuAl₂, and in an earlier test by 38 in VN."}, "notes": ["The spectrum is that of independent particles, without local fields or spin–orbit coupling. The free electrons' damping isn't calculated, but taken as 0.1 eV. The transitions between bands are smeared by 0.1 eV, and their lifetimes, which would smooth peaks and dips, are left out.", "A reflectance is a flat surface's at normal incidence, and the colour is that of its mirror reflection in daylight. They and ε are means over polarisations. The film is free-standing and has that mean ε, and the sunlight is AM1.5G. The sphere is far smaller than the wavelength, and a value for a range is a mean over photon energy."], "caution": "Some of these results are doubtful; see the notes after them.", "values": {"unscreened_plasma_energy_of_free_electrons_eV": null, "polarisation_of_plasmon_and_onset": "none, as they are those of the mean ε", "lowest_plasmon_eV": null, "interband_onset_eV": 0.5, "reflectance_percent": {"450 nm": 34, "550 nm": 34, "633 nm": 32, "650 nm": 32}, "permittivity_at_633_nm": {"ε1": 11, "ε2": 5.7}, "interband_ε2": {"0.5 eV": 1.0, "0.75 eV": 1.6, "1 eV": 4.7, "1.25 eV": 5.2, "1.5 eV": 5.8, "2 eV": 5.9, "3 eV": 8.0, "5 eV": 7.3}, "colour_CIELAB": {"L*": 65, "a*": -2, "b*": 0, "C*": 2}, "sunlight_absorbed_by_an_opaque_piece_percent": 67, "daylight_through_a_10_nm_film_percent": 45, "width_of_hyperbolic_range_eV": 0.0, "absorption_of_a_small_sphere_in_water_um2_per_um3": {"400 to 700 nm": 8.7, "700 to 1350 nm": 3.0}, "mean_interband_ε2_from_800_to_2500_nm": 3.7}, "structure": {"cell": {"a": 12.099, "b": 4.735, "c": 5.147, "beta": 99.72}, "sites": [["Ba", "2a", 0, 0, 0], ["Ba", "2a", 0.2541, 0, 0.4638], ["Sb", "2a", 0.5419, 0, 0.5428], ["As", "2a", 0.7257, 0, 0.9147]], "relaxed_in": "r²SCAN+rVV10", "starting_structure": "a calculated one from the Alexandria database"}, "ground_state": {"method": "r²SCAN+rVV10", "program": "dft", "energy_above_hull_meV_per_atom": 71, "magnetic_order": "none"}, "notes_on_the_results": {"notes": ["In this method it is a semimetal, whose few free carriers depend on how the Fermi level is smeared. Their plasma energy comes out about 0.3 eV (0.4 along b, 0.3 at 31° from c and 0.2 at 22° from a), which is too rough to count as a value, and the plasmon gets none either.", "Up to 8 eV, the mean ε₂ of the transitions between bands has a local peak of 14 at 3.6 eV. It first reaches 1 at 0.50 eV.", "At 633 nm, depending on the polarisation, the reflectance runs from 28 to 37%, a contrast of 9 points.", "The absorption of a small sphere of it in water has no strong, clear peak between 0.5 and 5 eV, but rises to 60 μm² per μm³ by 5 eV. The sphere's plasmon needs ε₁ near −3.5 and a small ε₂.", "From 3.71 eV to 6.47 eV, ε₁ is negative for one polarisation and positive for another. But to count as hyperbolic it has to be larger in size than ε₂ in both, and no such range is 0.05 eV wide. Within that stretch it comes nearest at 4.28 eV, where ε is −4.4 + 11i at 36° from a and 3.2 + 6.8i at 27° from c.", "The remaining notes are on the crystal's structure and ground state.", "The ground state's bands, in r²SCAN+rVV10, touch or overlap only slightly, and that functional can close a real gap."]}, "run_times": {"this_property": ["r²SCAN+rVV10 single point with independent-particle optics (4 atoms, 420 k-points, 210-point k-mesh for the optics, 74 bands, k·p interpolation between the k-points): 47 s on 4 vCPUs (AMD EPYC)."]}}